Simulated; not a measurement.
{"formula": "LiLu(CO3)2", "space_group": "R-3", "property": "relaxed structure and formation energy", "method": {"name": "r²SCAN", "program": "dft", "known_error": "On oxides and halides in our tests, it missed measured formation enthalpies by 0.07 eV per atom and volumes by 1% on average. Its competing phases and elements may have used any of our builds. Put on one zero, their energies agreed within 0.13 meV per atom in nine of ten, but about one magnetic run in fifty ended in another state."}, "notes": ["A learned potential took the relaxation's first steps, and DFT finished it. No distortion of lower symmetry was looked for, except any that an order of spins or orbitals brings, so the crystal may be unstable against one.", "The hull is built from a list of measured and predicted phases of these elements, in the same method. Most of those were relaxed by a learned potential and then loosely by DFT, which in a few left the potential's cell as it was.", "The formation energy is relative to bcc Li, hcp Lu (ferromagnetic in r²SCAN, unlike the real metal; the moments lower that metal by about 25 meV per Lu atom), graphite and O₂ molecules.", "The gap in r²SCAN is typically 20 to 30% too narrow, by our tests."], "caution": "Some of these results are doubtful; see the notes after them.", "structure": {"cell": {"a": 4.797, "c": 15.614}, "sites": [["Li", "3a", 0, 0, 0], ["Lu", "3b", 0, 0, 0.5], ["C", "6c", 0, 0, 0.2515], ["O", "18f", -0.0081, 0.2638, 0.2508]], "relaxed_in": "r²SCAN", "before_relaxation": {"source": "a calculated one, made by putting other elements into a structure from the Materials Project or the Crystallography Open Database and relaxing it with the learned potential PET-OMat", "space_group": "R-3", "cell": {"a": 4.851, "c": 15.816}, "sites": [["Li", "3a", 0, 0, 0], ["Lu", "3b", 0, 0, 0.5], ["C", "6c", 0, 0, 0.2502], ["O", "18f", 0.0004, 0.2678, 0.2496]]}}, "values": {"formation_energy_eV_per_atom": -2.273, "energy_above_hull_meV_per_atom": 0, "cohesive_energy_eV_per_atom": 6.09, "band_gap_eV": 5.21, "gap_is_direct": false, "least_direct_gap_eV": 5.67, "density_g_per_cm3": 4.83, "volume_Å3_per_atom": 10.37, "magnetic_order": "none", "dimensions_of_bonding": 3, "is_polar": false, "nearest_neighbours_Å": {"C–O": 1.29, "Li–O": 2.17, "Lu–O": 2.23}, "neighbours": {"Li": "6 O at 2.17 Å [LiO₆ octahedron]", "Lu": "6 O at 2.23 Å [LuO₆ octahedron]", "C": "3 O at 1.29 Å", "O": "1 C at 1.29 Å, 1 Li at 2.17 Å and 1 Lu at 2.23 Å"}, "shortest_distances_of_other_pairs_Å": {"Li–Lu": 3.8}, "lowest_mixture_of_other_formulas": [{"formula": "Lu2(CO3)3", "space_group": "I2_13", "share_of_atoms": 0.7, "formation_energy_eV_per_atom": -2.376, "structure_is_by_analogy": true}, {"formula": "Li2CO3", "space_group": "C2/c", "share_of_atoms": 0.3, "formation_energy_eV_per_atom": -2.024, "structure_is_from": "the Materials Project"}], "energy_above_that_mixture_meV_per_atom": -2}, "notes_on_the_results": {"notes": ["Through its 6 O, Li shares corners with 6 Lu and 6 C. Through its 6 O, Lu shares corners with 6 Li and 6 C. Through its 3 O, C shares corners with 3 Li and 3 Lu.", "Learned potentials relaxed some other structures of this formula and put them higher, and DFT didn't calculate them, so one may still be lower. The nearest is in space group C2/c, and is estimated to lie about 20 meV per atom higher.", "The relaxed crystal is itself among the listed phases, one built by analogy with a form of LiScC₂O₆.", "No moments survive from a start with parallel spins.", "The band gap is indirect, from the zone-boundary point k = (0.5, 0, 0.5) to the zone-boundary point k = (0, 0, 1.5). The least direct gap lies at the zone-boundary point k = (0, 0.5, 1). Here k is in the reciprocal axes of the conventional cell."]}, "run_times": {"relaxation_and_ground_state": ["The learned potential PET-MAD, first guess at the structure, which DFT may not use (10 atoms): 15 s on 4 vCPUs (AMD EPYC).", "r²SCAN single point, 2 runs (10 atoms): 6 s (432 k-points) and 11 s (100 k-points, spin-polarised) on 4 vCPUs (AMD EPYC).", "r²SCAN relaxation (10 atoms, 100 k-points, 4 steps): 13 s on 4 vCPUs (Intel Xeon).", "r²SCAN single point with band energies, 3 runs (10 atoms, 98 k-points): from 4 s (bands at 38 k-points) to 11 s (bands at 140 k-points) on 4 vCPUs (AMD EPYC), summing to 20 s.", "Together these used 4.3 vCPU-minutes."]}}